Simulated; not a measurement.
{"title": "On bare wurtzite ZnO(10-10), one Zn atom takes 2 OCH₃", "sort": "removal by an acid", "process": "A model of a step in thermal atomic layer etching. Materials and reagents are varied systematically, so this pair needn't be a known or workable etch.", "surface": "bare wurtzite ZnO(10-10). The reacting atom is one of the top Zn atoms, chosen for its low coordination. It starts with 3 O as neighbours.", "notation": "Each energy is that of its equation's right side less the left, so it's negative where energy is released. What isn't in square brackets is a gas.", "series": [{"series": "On oxides, a metal atom takes 2 OCH₃", "what_changes": "the surface", "here": "bare wurtzite ZnO(10-10)"}, {"series": "On bare wurtzite ZnO(10-10), one Zn atom takes 2 of an anionic ligand", "what_changes": "the ligand", "here": "OCH₃"}, {"series": "On bare wurtzite ZnO(10-10), one Zn atom takes one OCH₃ after another", "what_changes": "their number", "here": 2}, {"series": "On oxides, a metal atom takes as many OCH₃ as its valence", "what_changes": "the surface", "here": "bare wurtzite ZnO(10-10)"}], "method": {"slab": "The slab was cut from the bulk crystal, with 4 bilayers, of which the lowest 2 are held. Its back is bare and relaxed. For this record DFT relaxed all but the 64 held atoms of the slab's 128 (Zn₆₄O₆₄), in a periodic cell of 12.23 by 12.23 Å at 116° (1.34 nm²) that is 30 Å high.", "dft": "Plane-wave PAW DFT in our DFT code, with a cutoff of 570 eV (around which the plane waves fade out), the Γ point alone, Gaussian smearing of 0.02 eV and a dipole correction. Each gas is one molecule in a box, at the same cutoff. Structures were converged on r²SCAN+rVV10's own forces, to 0.03 eV/Å unless a doubt says otherwise, by our optimiser, in which a learned potential only chooses the next point. Each energy is then a single point with a search for lower electronic states, magnetic ones included. The values in HSE06-D3(BJ), rev-vdW-DF2, RPBE and ωB97M-V are such single points on r²SCAN+rVV10's structures, and not those methods' own minima or saddles. RPBE has no dispersion term, so can put a state that dispersion binds, as it does a large adsorbed molecule, far too high.", "search": "Each changed surface was searched with the potential PET-MAD-S 1.6, learned from r²SCAN without spin, with D3(BJ) added, in 432 to 480 relaxations from random starts, short hot dynamics, ligands placed anew, hops of anions and hops of protons. Only forms in which every ligand is whole and bonded to the reacting atom, and no other metal atom has moved by over 1.6 Å, were counted. Those counts include a deeper search, from new starts and with more moves of anions, for the surface with 1 OCH₃ on its Zn atom and 1 H on its O atoms, the surface with 2 OCH₃ on its Zn atom and 2 H on its O atoms and the surface without its Zn atom and with 2 H in its place. The vacancy was also searched without the limit on moves, which gained 0.1 eV at most. Molecules' shapes and spins were searched with the learned potential OrbMol-v2. DFT relaxed the lowest one or few of each, and its own lowest is given. A lower form may exist.", "crystal": "The bulk crystal is ZnO in the space group P6_3mc, relaxed in r²SCAN+rVV10, with a 7×7×4 mesh of k-points."}, "known_errors": ["This sort missed our check against whether acetylacetone etches oxide powders continuously, a little or not at all, which tests only an order. Over 9 cases, the energy of an atom's whole removal from one flat face in r²SCAN+rVV10 put 7 of 20 like pairs (35%) in the measured order, where the mark was 75% and chance gives 50%. So these energies alone don't tell which oxides an acid etches. No other acid was tested. Split afterwards, 4 of 6 pairs of one valence were right, but only 3 of the other 14. The likely reason is that these energies lack the entropy of the gas that is used up, and so favour a metal that takes more ligands.", "A search with twice the effort and another seed led DFT to a form of one of the changed surfaces over 0.1 eV lower in 11 of 46 repeated cases (by up to 1.33 eV). Those repeats were made without any deeper search. On halides, slabs with 1.5 to 2.1 times the atoms changed 12 cases' energies by 0.076 eV on average (2.1% of their mean size), and by at most 0.22. VASP, on the same structures and where it found the same total moments, changed 26 cases' energies by 0.035 eV on average (1.3% of their mean size), and by at most 0.18. A finer k-mesh changed 24 cases' energies by 0.007 eV on average (0.2% of their mean size), and by at most 0.08.", "With two or more ligands on the atom, one search alone can miss a far lower form. ", "Molecules and crystals passed our check of the changes between like cases, against measured or tabulated enthalpies, which include the vibrations that these energies lack. r²SCAN+rVV10's mean errors, with their shares of the enthalpies' mean size, were 0.17 eV (5%) for 19 sublimations of halides, 0.10 eV (9%) for 13 gaseous dimers and adducts, 0.31 eV (33%) for 9 gas reactions that each exchange two to four F for Cl (half of it from InF₃ alone) and 0.33 eV (35%) for 4 reactions that form gaseous acetylacetonates. In the first two groups its values mostly lie above the enthalpies. On r²SCAN+rVV10's structures the four shares were 4, 8, 50 and 52% in HSE06-D3(BJ); 11, 10, 39 and 46% in rev-vdW-DF2; 43, 42, 41 and 53% in RPBE; 4, 5, 35 and 24% in ωB97M-V.", "Energies are electronic ones, extrapolated to no smearing, with no zero-point, thermal or entropy terms and no spin–orbit coupling. They hold for this slab and coverage, and the slab's size wasn't varied for this case.", "These are differences between minima. No barrier was calculated, nor any decomposition of the ligands, and each gas is the one written molecule, though some would condense or form larger ones."], "values": [{"quantity": "energy to take up the last ligand from its acid", "definition": "[the surface with 1 OCH₃ on its Zn atom and 1 H on its O atoms] + CH₃OH → [the surface with 2 OCH₃ on its Zn atom and 2 H on its O atoms]", "eV": {"r²SCAN+rVV10": -1.42, "HSE06-D3(BJ)": -1.38, "rev-vdW-DF2": -1.28, "RPBE": -0.7, "ωB97M-V": -1.4}, "agreement": "The 4 methods with dispersion agree on the sign, and span 0.14 eV, or 10% of r²SCAN+rVV10's value. RPBE, without dispersion, has the same sign as r²SCAN+rVV10."}, {"quantity": "energy for the atom to leave with its ligands", "definition": "[the surface with 2 OCH₃ on its Zn atom and 2 H on its O atoms] → [the surface without its Zn atom and with 2 H in its place] + Zn(OCH₃)₂", "eV": {"r²SCAN+rVV10": 3.78, "HSE06-D3(BJ)": 3.68, "rev-vdW-DF2": 3.2, "RPBE": 1.78, "ωB97M-V": 3.77}, "agreement": "The 4 methods with dispersion agree on the sign, and span 0.58 eV, or 15% of r²SCAN+rVV10's value. RPBE, without dispersion, has the same sign as r²SCAN+rVV10."}, {"quantity": "energy of the whole removal from this site", "definition": "[the starting surface] + 2 CH₃OH → [the surface without its Zn atom and with 2 H in its place] + Zn(OCH₃)₂", "eV": {"r²SCAN+rVV10": 0.98, "HSE06-D3(BJ)": 1.06, "rev-vdW-DF2": 0.7, "RPBE": 0.44, "ωB97M-V": 0.95}, "agreement": "The 4 methods with dispersion agree on the sign, and span 0.36 eV, or 37% of r²SCAN+rVV10's value. RPBE, without dispersion, has the same sign as r²SCAN+rVV10."}, {"quantity": "energy of the whole removal from the bulk crystal", "definition": "[one Zn atom's share of the bulk crystal] + 2 CH₃OH → Zn(OCH₃)₂ + H₂O", "eV": {"r²SCAN+rVV10": 2.22, "HSE06-D3(BJ)": 2.21, "rev-vdW-DF2": 1.8, "RPBE": 1.2, "ωB97M-V": 2.21}, "agreement": "The 4 methods with dispersion agree on the sign, and span 0.42 eV, or 19% of r²SCAN+rVV10's value. RPBE, without dispersion, has the same sign as r²SCAN+rVV10."}], "notes": ["With 1 OCH₃, 1 of the surface's own O has changed site. That state's energy includes this, on which the methods can differ much.", "With 2 OCH₃, 1 of the surface's own O has changed site. That state's energy includes this, on which the methods can differ much."], "states": {"about": "All of these are r²SCAN+rVV10's, unless a key names another method. An atom's number is its place in the cell, and a bonded neighbour is any atom within about 1.3 times the sum of the covalent radii. A slab's gap and edges are those of the whole thin slab at its k-points, surface states and underside included, so they aren't the material's own. Where a molecule has no bound empty level, its LUMO is a state of its box. The dipole is the whole cell's, and is positive where its positive end is on top. Numbers differ from state to state. Positions are those of the reacting atom, its ligands and their bonded neighbours, or of the atoms around a vacancy, with the vacuum along +z.", "each": [{"state": "the starting surface", "formula": "Zn₆₄O₆₄", "bonded_neighbours_Å": {"Zn115": "O123 1.84, O107 1.91, O110 1.91"}, "bonds_that_tie_it_to_the_surface_Å": {"Zn115": [1.84, 1.91, 1.91]}, "bader_charges_e": {"Zn115": 1.25}, "gap_eV": {"r²SCAN+rVV10": 1.26, "HSE06-D3(BJ)": 2.55}, "band_edges_from_the_vacuum_eV": {"r²SCAN+rVV10": {"highest_filled": -5.91, "lowest_empty": -4.65}, "HSE06-D3(BJ)": {"highest_filled": -6.72, "lowest_empty": -4.17}}, "dipole_e_Å": -0.02, "positions_Å": "O107 -3.77 9.94 14.35; O110 -5.47 7.20 14.35; Zn115 -3.92 8.13 14.97; O123 -2.39 7.18 15.32"}, {"state": "the surface with 1 OCH₃ on its Zn atom and 1 H on its O atoms", "formula": "Zn₆₄CH₄O₆₅", "other_starts_relaxed_by_dft_lie_higher_by_eV": [0.08, 0.08, 0.13, 0.36], "bonded_neighbours_Å": {"Zn115": "O110 1.95, O107 1.96, O123 1.97, O129 2.09", "H134": "O123 0.96"}, "bonds_that_tie_it_to_the_surface_Å": {"Zn115": [1.95, 1.96, 1.97]}, "ligands'_bonds_to_metal_atoms_Å": ["OCH₃: O129–Zn99 2.05, O129–Zn102 2.02, O129–Zn115 2.09"], "rise_from_its_starting_place_Å": 0.37, "bader_charges_e": {"Zn115": 1.31, "O129": -1.2, "sum over the ligands": -0.66}, "gap_eV": {"r²SCAN+rVV10": 1.28, "HSE06-D3(BJ)": 2.57}, "dipole_e_Å": 0.17}, {"state": "the surface with 2 OCH₃ on its Zn atom and 2 H on its O atoms", "formula": "Zn₆₄C₂H₈O₆₆", "other_starts_relaxed_by_dft_lie_higher_by_eV": [0.0, 0.15, 0.29, 0.29, 0.38, 0.41], "bonded_neighbours_Å": {"Zn115": "O107 1.95, O110 1.95, O135 1.98, O130 2.10", "H129": "O123 0.96", "H140": "O126 1.04"}, "bonds_that_tie_it_to_the_surface_Å": {"Zn115": [1.95, 1.95]}, "ligands'_bonds_to_metal_atoms_Å": ["OCH₃: O130–Zn99 2.04, O130–Zn102 2.03, O130–Zn115 2.10", "OCH₃: O135–Zn115 1.98, O135–Zn118 2.00"], "rise_from_its_starting_place_Å": 0.37, "bader_charges_e": {"Zn115": 1.32, "O130": -1.2, "O135": -1.19, "sum over the ligands": -1.31}, "gap_eV": {"r²SCAN+rVV10": 1.29, "HSE06-D3(BJ)": 2.59}, "band_edges_from_the_vacuum_eV": {"r²SCAN+rVV10": {"highest_filled": -5.45, "lowest_empty": -4.15}, "HSE06-D3(BJ)": {"highest_filled": -6.3, "lowest_empty": -3.71}}, "dipole_e_Å": 0.34, "positions_Å": "Zn99 -1.01 8.29 14.40; Zn102 -2.74 5.48 14.32; O107 -3.81 9.85 14.48; O110 -5.47 7.18 14.13; Zn115 -4.30 8.18 15.34; Zn118 -5.73 5.67 15.38; O123 -2.36 3.59 16.82; O126 -4.12 4.48 15.30; H129 -2.52 3.07 17.61; O130 -2.45 7.20 15.35; C131 -2.00 6.95 16.71; H132 -2.83 6.56 17.30; H133 -1.20 6.19 16.71; H134 -1.62 7.88 17.14; O135 -5.14 7.03 16.72; C136 -5.93 7.51 17.80; H137 -6.25 6.68 18.43; H138 -5.33 8.19 18.42; H139 -6.81 8.04 17.45; H140 -3.55 4.17 16.10"}, {"state": "CH₃OH", "formula": "CH₄O", "bonded_neighbours_Å": {"H1": "O2 0.96"}, "bader_charges_e": {"H1": 0.56, "O2": -1.11}}, {"state": "the surface without its Zn atom and with 2 H in its place", "formula": "Zn₆₃H₂O₆₄", "other_starts_relaxed_by_dft_lie_higher_by_eV": [0.09, 0.2], "bonded_neighbours_Å": {"H128": "O122 0.96", "H129": "O110 0.98", "O107": "Zn115 1.88, Zn104 1.93, Zn83 1.93", "O110": "H129 0.98, Zn117 1.96, Zn103 2.04, Zn86 2.06", "O122": "H128 0.96, Zn102 1.93, Zn99 1.94"}, "gap_eV": {"r²SCAN+rVV10": 1.29, "HSE06-D3(BJ)": 2.58}, "dipole_e_Å": 0.09, "positions_Å": "O107 -3.80 9.80 14.37; O110 -5.43 7.28 14.33; O122 -2.07 6.98 15.39; H128 -2.56 7.30 16.15; H129 -4.73 7.89 14.66"}, {"state": "Zn(OCH₃)₂", "formula": "ZnC₂H₆O₂", "bonded_neighbours_Å": {"Zn1": "O7 1.75, O2 1.75"}, "bader_charges_e": {"Zn1": 1.2, "O2": -1.15, "O7": -1.15}, "homo_lumo_gap_eV": {"r²SCAN+rVV10": 4.78, "HSE06-D3(BJ)": 5.8}, "positions_Å": "Zn1 7.87 9.32 7.26; O2 8.37 7.73 7.78; C3 8.06 7.20 9.06; H4 8.47 6.19 9.10; H5 6.98 7.14 9.24; H6 8.52 7.78 9.87; O7 7.32 10.83 6.57; C8 8.05 12.03 6.65; H9 7.46 12.81 6.16; H10 9.02 11.97 6.14; H11 8.23 12.35 7.68"}, {"state": "H₂O", "formula": "H₂O", "bonded_neighbours_Å": {"H1": "O2 0.96"}, "bader_charges_e": {"H1": 0.57, "O2": -1.14}}]}, "run_times": ["r²SCAN+rVV10 relaxation in our DFT code, with the learned potential PET-MAD choosing the steps, 19 runs (128 to 140 atoms): 30 to 309 s each on 16 vCPUs (AMD EPYC, Intel Xeon, Intel Xeon 6975P-C).", "r²SCAN+rVV10 single point in our DFT code, with a search for lower electronic states, 19 runs (128 to 140 atoms): 63 to 204 s each on 16 vCPUs (AMD EPYC, AMD EPYC 9755, Intel Xeon).", "search for low forms with the learned potential PET-MAD and D3(BJ), 6 runs (129 to 140 atoms): 893 to 3,678 s each on 16 vCPUs (AMD EPYC, Intel Xeon).", "search for low forms with the learned potential PET-MAD and D3(BJ), 3 runs (128 to 129 atoms): 1,437 to 2,413 s each on 32 vCPUs (AMD EPYC).", "rev-vdW-DF2 single point in our DFT code, with a search for lower electronic states, 5 runs (128 to 140 atoms): 40 to 235 s each on 16 vCPUs (AMD EPYC, Intel Xeon, Intel Xeon 6975P-C).", "RPBE single point in our DFT code, with a search for lower electronic states, 5 runs (128 to 140 atoms): 31 to 70 s each on 16 vCPUs (AMD EPYC, Intel Xeon).", "HSE06-D3(BJ) single point in our DFT code, with a search for lower electronic states, 2 runs (128 to 129 atoms): 13 to 17 s each on one H200.", "ωB97M-V single point in our DFT code, with a search for lower electronic states, 2 runs (128 to 134 atoms): 30 to 41 s each on one H100.", "HSE06-D3(BJ) single point in our DFT code, with a search for lower electronic states, 2 runs (129 to 134 atoms): 19 to 26 s each on one H100.", "HSE06-D3(BJ) single point in our DFT code, with a search for lower electronic states (140 atoms): 473 s on 16 vCPUs (Intel Xeon).", "ωB97M-V single point in our DFT code, with a search for lower electronic states (140 atoms): 2,411 s on 16 vCPUs (Intel Xeon).", "search for a molecule's low forms with the learned potential OrbMol-v2, 3 runs (3 to 11 atoms): 8 to 15 s each on 8 vCPUs (AMD EPYC, Intel Xeon).", "r²SCAN+rVV10 relaxation of a molecule in our DFT code, with the learned potential OrbMol-v2 choosing the steps, 3 runs (3 to 11 atoms): 14 to 41 s each on 16 vCPUs (AMD EPYC).", "r²SCAN+rVV10 single point of a molecule in our DFT code, with a search for lower electronic states, 3 runs (3 to 11 atoms): 32 to 84 s each on 8 vCPUs (AMD EPYC).", "rev-vdW-DF2 single point of a molecule in our DFT code, with a search for lower electronic states, 3 runs (3 to 11 atoms): 18 to 53 s each on 8 vCPUs (AMD EPYC).", "RPBE single point of a molecule in our DFT code, with a search for lower electronic states, 3 runs (3 to 11 atoms): 11 to 28 s each on 8 vCPUs (AMD EPYC).", "HSE06-D3(BJ) single point of a molecule in our DFT code, with a search for lower electronic states, 2 runs (3 to 6 atoms): 20 to 24 s each on 8 vCPUs (AMD EPYC).", "ωB97M-V single point of a molecule in our DFT code, with a search for lower electronic states, 2 runs (3 to 6 atoms): 66 to 80 s each on 8 vCPUs (AMD EPYC).", "ωB97M-V single point in our DFT code, with a search for lower electronic states, 2 runs (129 atoms): 30 to 35 s each on one H200.", "HSE06-D3(BJ) single point of a molecule in our DFT code, with a search for lower electronic states (11 atoms): 13 s on one H200.", "ωB97M-V single point of a molecule in our DFT code, with a search for lower electronic states (11 atoms): 14 s on one H200.", "r²SCAN+rVV10 single point of the bulk crystal in our DFT code, with a search for lower electronic states (4 atoms): 4 s on 16 vCPUs (AMD EPYC).", "rev-vdW-DF2 single point of the bulk crystal in our DFT code, with a search for lower electronic states (4 atoms): 4 s on 16 vCPUs (AMD EPYC).", "RPBE single point of the bulk crystal in our DFT code, with a search for lower electronic states (4 atoms): 4 s on 16 vCPUs (AMD EPYC).", "HSE06-D3(BJ) single point of the bulk crystal in our DFT code, with a search for lower electronic states (4 atoms): 14 s on one H200.", "ωB97M-V single point of the bulk crystal in our DFT code, with a search for lower electronic states (4 atoms): 14 s on one H100."]}